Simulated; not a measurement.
{"formula": "Gd2TeO6", "space_group": "P2_12_12_1", "property": "orbital make-up of the electronic states", "method": {"name": "r²SCAN, with Löwdin's projections of the states", "program": "our DFT code", "known_error": "In our tests on 61 crystals, our DFT code and VASP agreed within 0.05 eV on a centre and 1 point on a share nine times in ten, but another choice of orbitals often changes a share by 10 to 60% of itself, and typically moves a centre by 0.1 eV, or by 0.3 for an early metal's d and 0.7 for a metal's p."}, "notes": ["Our DFT code projects the states on free atoms' orbitals, made orthogonal by Löwdin's method, and our own script averages over energy, so counts and shares are approximate.", "A shell's centre is the mean energy of the middle 80% of its filled states, over all its element's atoms, and its marks are the means around their 10% and 90% points. Its count includes its share of the bonds, so a formally empty shell has one too.", "What a shell has below the lowest energy that is counted, as in the 2s bands of N, O and F, is left out, so its count can be short.", "r²SCAN puts Gd's filled 4f states about 3 eV too high, and its empty ones too low.", "Energies are from the valence-band top, and states are counted down to −12 eV, or −17 for Te 5s. A shell may have gaps between its marks, so its centre is a mean and needn't be a level. Weight in a distant band can pull a mark far out, and the centre too.", "The shares of the highest filled and the lowest empty state are means over any states that are degenerate with them. Those within 0.3 eV can differ, since a flatter band nearby can outweigh that state.", "The rest of the states lies in shells that aren't named, such as most elements' outer s, or in no orbital, as between the atoms. Most metals' empty p shells aren't projected on, so their neighbours' counts and shares take in part of that weight.", "The d shell of Gd is wide enough to take in part of the neighbours' states, so its weight in the filled states can be too high.", "These states are calculated without spin–orbit coupling, which would split Gd 4f and Te 5p.", "The remaining notes are on the crystal's structure and ground state.", "The gap in r²SCAN is typically 20 to 30% too narrow, by our tests.", "r²SCAN can choose the wrong magnetic order, or give one to a crystal that really has none."], "caution": "The crystal's structure or ground state is in some doubt; see the notes after the results.", "structure": {"cell": {"a": 5.333, "b": 9.181, "c": 10.048}, "sites": [["Gd", "4a", 0.0225, 0.104, 0.0388], ["Gd", "4a", 0.0363, 0.2172, 0.6358], ["Te", "4a", 0.0401, 0.4952, 0.1467], ["O", "4a", 0.0798, 0.8474, 0.4726], ["O", "4a", 0.1663, 0.9474, 0.2056], ["O", "4a", 0.1845, 0.639, 0.2601], ["O", "4a", 0.1863, 0.6392, 0.6783], ["O", "4a", 0.2273, 0.113, 0.431], ["O", "4a", 0.2448, 0.5852, 0.0071]], "relaxed_in": "r²SCAN", "starting_structure": "a measured one from the Crystallography Open Database"}, "values": {"filled_shells": {"Gd 5d": {"electrons_per_atom": 1.1, "centre_eV": -2.42, "lower_mark_eV": -5.0, "upper_mark_eV": -0.8}, "Gd 4f": {"electrons_per_atom": 7.1, "centre_eV": -2.08, "lower_mark_eV": -2.5, "upper_mark_eV": -1.4}, "Te 5s": {"electrons_per_atom": 0.7, "centre_eV": -8.67, "lower_mark_eV": -8.9, "upper_mark_eV": -8.2}, "Te 5p": {"electrons_per_atom": 1.2, "centre_eV": -4.89, "lower_mark_eV": -5.2, "upper_mark_eV": -3.9}, "O 2p": {"electrons_per_atom": 4.9, "centre_eV": -1.9, "lower_mark_eV": -4.7, "upper_mark_eV": -0.4}}, "shares_within_0.3_eV_of_the_valence_band_top_percent": {"O 2p": 91, "Gd 4f": 5, "Gd 5d": 2, "the rest": 2}, "shares_within_0.3_eV_of_the_conduction_band_bottom_percent": {"O 2p": 29, "Te 5s": 23, "Gd 4f": 11, "Gd 5d": 7, "the rest": 28}, "shares_of_the_highest_filled_state_percent": {"O 2p": 92, "Gd 4f": 5, "Gd 5d": 1, "the rest": 2}, "shares_of_the_lowest_empty_state_percent": {"O 2p": 27, "Te 5s": 23, "Gd 4f": 7, "Gd 5d": 5, "the rest": 38}}, "ground_state": {"method": "r²SCAN", "program": "our DFT code", "energy_above_hull_meV_per_atom": 0, "magnetic_order": "antiferromagnetic", "kind_of_order_is_decided_in_this_method": false}, "notes_on_the_results": {"notes": ["The remaining notes are on the crystal's structure and ground state.", "The magnetic order is undecided, since the lowest states are too close to rank with confidence."]}, "run_times": {"this_property": ["Our DFT code, r²SCAN single point with density of states (36 atoms, 45 k-points, 396-point k-mesh for the density of states, spin-polarised): 15 min on 16 vCPUs (AMD EPYC)."]}}